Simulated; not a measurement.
{"formula": "Nb2Pd3Se8", "space_group": "Pbam", "property": "point defect", "of": {"defect": "Se vacancy", "site": ["Se", "4h", 0.0672, 0.3756, 0.5]}, "method": {"name": "DD-RSH-CAM supercell at one k-point, with the atoms held where r²SCAN left them after a search in PBEsol, and corrected for its size", "program": "VASP 6.6.1, with our DFT code for the band gap and the permittivities, and pydefect 0.10.1 for the correction", "known_error": "Seven anion vacancies' levels were 0.2 eV from measured ones on average."}, "notes": ["VASP then ran DD-RSH-CAM on four of the defect's structures and on the perfect cell, with the atoms held. Those are the states that were stable in r²SCAN or might become so, and the hybrid hasn't tested any other charge. The valence-band top is the perfect cell's highest level, moved by r²SCAN's step from its k-point to the true top, and the gap of 1.0 eV is DD-RSH-CAM's by our DFT code. DD-RSH-CAM's share of exact exchange falls from 100% at short range to 8% at long range, which is the inverse of the crystal's electronic permittivity, and is half way between at 0.4 Å. Where a band edge is made of d levels whose shell isn't full, DD-RSH-CAM's gap can be far too wide: by 1 to 3 eV in the monoxides from MnO to NiO (Liu et al., 2020, J. Phys.: Condens. Matter 32, 015502). In our tests it is 0.7 eV too wide in TiO₂, whose shell is empty, and in LiCoO₂, whose cobalt has no moment, it is 6.5 eV where HSE06 gives 4.2."], "structure": {"cell": {"a": 11.029, "b": 15.384, "c": 3.592}, "sites": [["Pd", "2a", 0, 0, 0], ["Pd", "4g", 0.1398, 0.2776, 0], ["Nb", "4h", 0.2, 0.8776, 0.5], ["Se", "4g", 0.0316, 0.8427, 0], ["Se", "4g", 0.2227, 0.0011, 0], ["Se", "4h", 0.0672, 0.3756, 0.5], ["Se", "4h", 0.2341, 0.7131, 0.5]], "relaxed_in": "r²SCAN", "starting_structure": "a calculated one from the Materials Project"}, "values": {"host_band_gap_eV": 1.0, "stable_charges": [1, 0], "transition_levels": [{"charges": "+1/0", "above_valence_band_eV": 0.35, "below_conduction_band_eV": 0.65}]}, "ground_state": {"method": "r²SCAN", "program": "our DFT code", "energy_above_hull_meV_per_atom": 0, "magnetic_order": "none"}, "notes_on_the_results": {"notes": ["Charges from +2 to −2 were calculated, in a supercell of 78 atoms whose images lie 10.8 Å apart. There, at one mean-value k-point, away from Γ, VASP relaxed eleven defect structures with PBEsol, and then, with r²SCAN, the best at each charge that the defect held. A relaxation stops, often at its first step in the second functional, once it is predicted to gain under 4 meV more in the first or 8 meV in the second, and that gain is counted. One that runs out of steps may have up to 50 meV left. The size correction (after Kumagai and Oba) uses a static permittivity of 12.9 to 19.2 by axis. Of three sites it is on the one that is lowest at a charge of +2, by 0.13 and 0.79 eV in PBEsol. Its other charges were started only there, and on another site its levels may differ. Of the four sites that Se has, only three were calculated.", "As the Fermi level rises through the gap, the defect's charge goes from +1 to 0. (+1/0) lies 0.35 eV above the valence-band top and 0.65 eV below the conduction-band bottom. No negative state was found to be stable in the gap (though the crossing (0/−1) lies only 0.16 eV inside the conduction band).", "Counting from the valence-band top, the study from r²SCAN's energies, in HSE06's gap of 1.0 eV, has (+1/0) at 0.32 eV. That puts (+1/0) 0.69 eV below HSE06's conduction-band bottom.", "At a charge of +1, with one unpaired electron and 64% of the atoms' spin on two Pd, one Nb and two Se, its 2 nearest Pd (at first 2.48 Å away) move by under 0.05 Å on average, and its nearest Nb (at first 2.57 Å away) moves about 0.15 Å outwards. At a charge of 0, its 2 nearest Pd (at first 2.48 Å away) move by under 0.05 Å on average, and its nearest Nb (at first 2.57 Å away) moves about 0.1 Å outwards.", "The remaining notes are on the crystal's structure and ground state.", "At its size, the gap in r²SCAN is typically 20 to 40% too narrow, by our tests, and can be under half the real one."]}, "run_times": {"this_property": ["Our DFT code, r²SCAN DFPT permittivity and Born charges with their ground state (26 atoms, 72 k-points, further k-points of its own for the field's response): 2.7 min on 16 vCPUs (AMD EPYC).", "Our DFT code, RPA@r²SCAN dielectric matrix at one q-point with its ground state (26 atoms, 3 k-points, 2,542 empty bands, 100 eV screening cutoff): 96 s on 16 vCPUs (AMD EPYC).", "Our DFT code, DD-RSH-CAM single point, 2 runs (26 atoms, 24 k-points): 7.5 to 8.3 min each on 32 vCPUs (Intel Xeon).", "Our DFT code, DD-RSH-CAM's screened stand-in single point with band energies (26 atoms, 24 k-points, bands at 4 k-points): 7.5 min on 32 vCPUs (Intel Xeon).", "Our DFT code, r²SCAN single point (26 atoms, 20 k-points): 37 s on 4 vCPUs (Intel Xeon).", "Our DFT code, HSE06 single point with band energies (26 atoms, 24 k-points, bands at 4 k-points): 7.4 min on 32 vCPUs (Intel Xeon).", "Our DFT code, HSE06 single point (26 atoms, 24 k-points): 7.0 min on 32 vCPUs (Intel Xeon).", "Our DFT code, r²SCAN single point with band energies (26 atoms, 32 k-points, bands at 4 k-points): 84 s on 4 vCPUs (Intel Xeon).", "Our DFT code, r²SCAN DFPT Γ-point phonons, permittivity and Born charges with their ground state (26 atoms, 72 k-points, further k-points of its own for the field's response): 11 min on 16 vCPUs (Intel Xeon).", "pydefect, finite-size charge corrections, 16 runs: 2 to 3 s each on 4 vCPUs, summing to 39 s.", "Its runs, timed or not, include those on the perfect crystal, and the semilocal search for the defect's structures."]}}